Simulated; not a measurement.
{"formula": "Pd2Au2Zn", "space_group": "C2/m", "property": "plasma frequency and Fermi velocity", "method": {"name": "r²SCAN", "program": "The DFT code and BoltzTraP2 26.3.1", "known_error": "In our tests on 28 metals, its plasma frequencies missed the measured ones by 13% in the median and were mostly too high, most of all in the magnets Fe and FeSn, at 1.7 and 2.6 times the measured."}, "notes": ["BoltzTraP2 interpolated the bands from 8096 irreducible k-points. The sums over the Fermi surface are at 300 K, without spin–orbit coupling. The plasma frequency is Drude's, unscreened. All electrons are taken to have one mean free path λ, which isn't calculated. Correlations that make electrons heavier are left out."], "structure": {"cell": {"a": 8.903, "b": 3.912, "c": 9.001, "beta": 89.54}, "sites": [["Pd", "4i", 0.0536, 0, 0.3462], ["Pd", "4i", 0.1509, 0, 0.052], ["Au", "4i", 0.3499, 0, 0.4487], ["Au", "4i", 0.4455, 0, 0.1505], ["Zn", "4i", 0.2559, 0, 0.7582]], "relaxed_in": "r²SCAN", "starting_structure": "a calculated one from the Alexandria database"}, "values": {"plasma_frequency_eV": 6.12, "rms_fermi_velocity_1e5_m_per_s": 8.64, "resistivity_times_mean_free_path_1e-16_ohm_m2": 11.7, "lowest_plasma_frequency_eV": 5.42, "highest_plasma_frequency_eV": 6.83, "resistivity_times_mean_free_path_along_best_axis_1e-16_ohm_m2": 9.61, "resistivity_times_mean_free_path_along_worst_axis_1e-16_ohm_m2": 14.4}, "ground_state": {"method": "r²SCAN", "program": "dft", "energy_above_hull_meV_per_atom": 61, "magnetic_order": "none"}, "notes_on_the_results": {"notes": ["The plasma frequency is 6.83 eV at 5° from a, 6.03 along b and 5.42 at 5° from the normal to the ab plane, with a root mean square of 6.12. On their own k-mesh, these sums have 0.30 states per eV and atom at the Fermi level.", "The resistivity times λ is 9.61 × 10⁻¹⁶ Ω m² at 4° from a, 12.0 along b and 14.4 at 4° from the normal to the ab plane, with a harmonic mean of 11.7.", "The remaining notes are on the crystal's structure and ground state.", "The crystal lies 61 meV per atom above another structure of this formula, one built by analogy with a form of Pd₂Ag₂Zn, in space group I4/mmm."]}, "run_times": {"this_property": ["r²SCAN single point with band energies, 17 runs (10 atoms, 300 k-points): from 16 s (bands at 148 k-points) to 54 s (bands at 1,157 k-points) on 16 vCPUs, summing to 9.7 min.", "BoltzTraP2, band interpolation and Boltzmann transport, 4 runs (10 atoms, 5 bands): from 18 s (148 irreducible k-points) to 77 s (2,783 irreducible k-points) on 4 vCPUs (AMD EPYC), summing to 2.2 min.", "BoltzTraP2, band interpolation and Boltzmann transport (10 atoms, 5 bands, 8,096 irreducible k-points): 2.6 min on 32 vCPUs (AMD EPYC).", "Together these used 4.1 vCPU-hours."]}}